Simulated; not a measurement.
{"material": "amorphous La₀.₅Ti₀.₅O₁.₀₇N₀.₄₆ on monolayer MoS₂", "family": "amorphous insulators on monolayer channels", "design": {"channel": "MoS2", "host": "La", "guest": "Ti", "share": 0.5, "nitrogen": 0.3}, "what": "one periodic stack of amorphous La₀.₅Ti₀.₅O₁.₀₇N₀.₄₆ and monolayer MoS₂, with two interfaces", "formula": "La22Mo12Ti22H8N22O48S24", "method": "A stack is periodic, with one perfect trigonal prismatic sheet of 12 formula units between the two faces of a film of the insulator. The film was melted and quenched alone by the learned potential PET-MAD, with every mass set to 25 u, and four hydrogens on each face, which extra anions balance (two H₂O in an oxide). Restraints kept it within 21 Å, the anions apart, and each hydrogen on an anion near its face. That potential, with D3's dispersion, laid the sheet on the film and set the stack's height. Then r²SCAN+rVV10 relaxed its atoms for up to about eight steps at Γ, and r²SCAN at one other k-point lined up the sheet and the film's middle by the potentials at their atoms. The insulator's edges are medians over 6 cells of the glass alone, which PET-MAD quenched and r²SCAN relaxed. They are from PBE0 with 1/ε∞ of exact exchange, in one snapshot of PET-MAD's zero-point and 300 K vibrations. The sheet is cut from the 2H crystal, as r²SCAN+rVV10 relaxes that. Its edges are the free sheet's in HSE06, each moved as spin–orbit coupling moves r²SCAN's. The code is our DFT code, but for the crystal, the spin–orbit shifts and the glass's ε∞, which are VASP's.", "check_against_measurements": {"summary": "This method failed its check, against 20 barriers for holes by photoemission on MoS₂ and WS₂ of one or more layers. A change of insulator was 1.31 eV off (root mean square), where 0.5 was allowed and predicting no change gives 1.28. The values were 1.0 eV off, and the worst, one each of TiO₂ and ZnO, 2.5 eV. Three changes of channel on silica were 0.95 eV off, against 0.57. Six conduction edges by internal photoemission were from 0.4 eV too low to 1.4 eV too high. These figures are from before hydrogen was tethered to the anions in the melt. The channel's gap, which the barrier for electrons subtracts, is unchecked, as are the density, the permittivity and the bonds.", "properties": {}}, "caveats": ["The barriers rest on the dipoles of the film's faces, which the potential and the assumed amount of hydrogen set, and the standard errors leave that out. The potential feels no long-range field, and nothing keeps a film unpolarised. So a stack's barriers are for the film's middle, between faces whose own can differ by 2 eV. An insulator that is grown on a sheet may meet it quite differently, and its screening of the sheet's gap isn't included.", "A stack has a gap if r²SCAN gives it over 0.3 eV at its one k-point. The others are averaged in, and the mean is unsound if they are the majority.", "By our own rule, a cell is partly crystallised if its cations' strongest Bragg peak is over half a perfect crystal's. Glassy ones have 0.15 to 0.4 of it, and some lie between.", "The hybrid's gaps of these glasses can miss those of real films by about 2 eV either way. Silica's is 9.9 eV against a measured 8.9 (Afanas'ev and Stesmans, 2000).", "The quick quench leaves defects in some films, such as molecules of water, or silicon with under four anions."], "against_photoemission": "This very pair wasn't compared. In the check's TiO₂ on monolayer MoS₂, the barrier for holes is within 0.1 eV of one group's measured value. In the check's TiO₂ on multilayer MoS₂, the barrier for holes is 2.49 eV above one group's measured value. Those two groups' measurements conflict by about 2.5 eV, once the calculated change with thickness is allowed for. Nitrogen moves the valence edge, and this design may miss by another amount.", "this_stack": {"electron_barrier_ev": 2.413, "hole_barrier_ev": -0.685, "r2scan_gap_at_one_k_point_ev": 0.51}, "mean_of_all_stacks": {"electron_barrier_ev": 2.257, "hole_barrier_ev": -0.528, "percent_with_a_gap": 81.25}, "partly_crystallised": false, "strongest_bragg_peak_of_the_cations": 0.229, "closest_pair_across_without_hydrogen": {"atoms": "S–O", "angstrom": 2.71}, "hydrogens_on_no_anion": 0, "oxygens_with_two_or_more_hydrogens": 0, "quench_ps": 13.8, "structure_from_learned_potential": {"lattice_angstrom": [[11.0, 0.0, 0.0], [-5.5, 9.526, 0.0], [0.0, 0.0, 24.47]], "sites_fractional": [["Mo", 0.1735, 0.6919, 0.0671], ["S", 0.8408, 0.359, 0.005], ["S", 0.8392, 0.358, 0.1313], ["Mo", 0.3413, 0.0259, 0.0666], ["S", 0.007, 0.6914, 0.0042], ["S", 0.0061, 0.6908, 0.1308], ["Mo", 0.1742, 0.1929, 0.0673], ["S", 0.8385, 0.8567, 0.0036], ["S", 0.8375, 0.8564, 0.1282], ["Mo", 0.3406, 0.5249, 0.0666], ["S", 0.0079, 0.1948, 0.0046], ["S", 0.0069, 0.191, 0.1308], ["Mo", 0.5064, 0.8577, 0.0668], ["S", 0.1729, 0.5249, 0.0033], ["S", 0.1749, 0.5266, 0.1304], ["Mo", 0.5075, 0.3577, 0.0674], ["S", 0.1734, 0.0259, 0.0036], ["S", 0.1733, 0.0255, 0.1304], ["Mo", 0.6709, 0.6878, 0.0665], ["S", 0.341, 0.3577, 0.0032], ["S", 0.3404, 0.3585, 0.1309], ["Mo", 0.8395, 0.0259, 0.0666], ["S", 0.507, 0.6916, 0.0031], ["S", 0.5078, 0.6909, 0.1295], ["Mo", 0.6731, 0.1914, 0.0674], ["S", 0.3398, 0.8582, 0.0031], ["S", 0.3399, 0.8605, 0.1298], ["Mo", 0.8393, 0.5245, 0.0677], ["S", 0.508, 0.1921, 0.0035], ["S", 0.507, 0.191, 0.1311], ["Mo", 0.007, 0.857, 0.0667], ["S", 0.6732, 0.5233, 0.0032], ["S", 0.6726, 0.5245, 0.1311], ["Mo", 0.0071, 0.3595, 0.0681], ["S", 0.6731, 0.0253, 0.0032], ["S", 0.673, 0.0239, 0.1307], ["O", 0.6752, 0.8018, 0.7806], ["La", 0.0716, 0.3926, 0.5461], ["O", 0.562, 0.274, 0.4812], ["O", 0.94, 0.265, 0.362], ["Ti", 0.6352, 0.9973, 0.365], ["O", 0.5743, 0.5391, 0.4307], ["Ti", 0.3478, 0.9732, 0.8205], ["Ti", 0.9489, 0.7637, 0.8398], ["O", 0.2742, 0.6203, 0.5263], ["N", 0.9961, 0.9697, 0.7969], ["Ti", 0.2354, 0.1977, 0.4503], ["O", 0.2989, 0.1166, 0.7966], ["La", 0.1419, 0.6601, 0.7218], ["O", 0.3806, 0.5792, 0.7671], ["O", 0.9131, 0.7384, 0.3593], ["N", 0.656, 0.1682, 0.388], ["La", 0.7128, 0.9478, 0.4882], ["Ti", 0.1378, 0.2675, 0.6601], ["Ti", 0.8788, 0.4674, 0.8187], ["Ti", 0.6582, 0.1536, 0.8162], ["O", 0.0537, 0.5043, 0.7976], ["O", 0.0518, 0.4745, 0.4512], ["Ti", 0.9223, 0.6393, 0.5935], ["N", 0.7104, 0.3288, 0.7788], ["Ti", 0.5999, 0.3937, 0.4207], ["O", 0.0795, 0.8433, 0.2497], ["O", 0.5509, 0.9919, 0.301], ["La", 0.9321, 0.626, 0.282], ["Ti", 0.9587, 0.5701, 0.4699], ["N", 0.3925, 0.7388, 0.2413], ["La", 0.845, 0.2403, 0.7031], ["N", 0.9134, 0.5096, 0.5437], ["O", 0.3891, 0.1455, 0.2746], ["La", 0.3997, 0.815, 0.5794], ["N", 0.7702, 0.0751, 0.7906], ["N", 0.1597, 0.1147, 0.6134], ["O", 0.6193, 0.5225, 0.7103], ["O", 0.8652, 0.1196, 0.2609], ["N", 0.1533, 0.8922, 0.8668], ["N", 0.8174, 0.2867, 0.8716], ["La", 0.3194, 0.29, 0.3147], ["O", 0.788, 0.7493, 0.8679], ["O", 0.1699, 0.2823, 0.3953], ["N", 0.248, 0.3287, 0.5017], ["La", 0.5155, 0.8557, 0.7353], ["O", 0.9599, 0.2189, 0.6159], ["La", 0.6245, 0.6424, 0.3361], ["O", 0.9417, 0.5942, 0.6643], ["O", 0.9943, 0.0932, 0.7058], ["La", 0.619, 0.2339, 0.2907], ["O", 0.7181, 0.9915, 0.6822], ["Ti", 0.2112, 0.98, 0.6286], ["O", 0.3896, 0.2345, 0.4049], ["Ti", 0.0597, 0.8654, 0.3975], ["N", 0.5013, 0.0323, 0.8631], ["Ti", 0.9582, 0.2908, 0.2853], ["La", 0.858, 0.9531, 0.6228], ["N", 0.2531, 0.0853, 0.5098], ["O", 0.2069, 0.3594, 0.8345], ["O", 0.4608, 0.5042, 0.2613], ["O", 0.8466, 0.2031, 0.4815], ["O", 0.9309, 0.0591, 0.9029], ["Ti", 0.2952, 0.2502, 0.564], ["O", 0.7629, 0.6399, 0.6079], ["O", 0.3446, 0.7368, 0.6675], ["O", 0.8355, 0.8119, 0.6983], ["Ti", 0.2342, 0.3985, 0.7595], ["N", 0.0441, 0.7778, 0.4664], ["Ti", 0.8129, 0.639, 0.7057], ["O", 0.4891, 0.673, 0.872], ["La", 0.1389, 0.1216, 0.8741], ["O", 0.155, 0.6379, 0.3033], ["O", 0.2653, 0.3943, 0.6067], ["N", 0.2715, 0.2752, 0.7185], ["N", 0.0497, 0.0211, 0.4348], ["O", 0.0748, 0.8262, 0.5819], ["N", 0.9129, 0.5906, 0.8783], ["O", 0.78, 0.7306, 0.2634], ["O", 0.6031, 0.4132, 0.3397], ["N", 0.8052, 0.4515, 0.4267], ["O", 0.6, 0.7878, 0.577], ["N", 0.1117, 0.3963, 0.7042], ["La", 0.4248, 0.0412, 0.446], ["N", 0.1796, 0.9382, 0.702], ["La", 0.5213, 0.5627, 0.6236], ["La", 0.5869, 0.5853, 0.8155], ["O", 0.9028, 0.9361, 0.5299], ["Ti", 0.9972, 0.1145, 0.3804], ["O", 0.5189, 0.8816, 0.4175], ["N", 0.1548, 0.3728, 0.2652], ["O", 0.6807, 0.2693, 0.6565], ["O", 0.5536, 0.0121, 0.5225], ["O", 0.3949, 0.04, 0.6145], ["N", 0.8937, 0.6468, 0.7741], ["Ti", 0.8389, 0.295, 0.4202], ["O", 0.066, 0.0692, 0.3236], ["Ti", 0.0635, 0.9312, 0.5107], ["La", 0.3008, 0.5341, 0.4396], ["La", 0.2657, 0.6037, 0.858], ["O", 0.3043, 0.7877, 0.7957], ["O", 0.4796, 0.3463, 0.5902], ["Ti", 0.2799, 0.5735, 0.2896], ["Ti", 0.1502, 0.0632, 0.743], ["N", 0.3744, 0.5734, 0.3494], ["O", 0.4964, 0.0541, 0.757], ["La", 0.9414, 0.9472, 0.2442], ["La", 0.5045, 0.2455, 0.714], ["La", 0.7157, 0.9185, 0.8803], ["O", 0.7934, 0.9813, 0.3852], ["Ti", 0.8478, 0.9636, 0.7561], ["O", 0.8607, 0.3809, 0.269], ["O", 0.2374, 0.9206, 0.3744], ["La", 0.2972, 0.8945, 0.2813], ["La", 0.6223, 0.2373, 0.5667], ["H", 0.4972, 0.5139, 0.2247], ["H", 0.3543, 0.7066, 0.2029], ["H", 0.17, 0.3623, 0.2246], ["H", 0.4985, 0.7898, 0.2377], ["H", 0.8741, 0.5698, 0.9168], ["H", 0.785, 0.3037, 0.9082], ["H", 0.1646, 0.8522, 0.9031], ["H", 0.8932, 0.2615, 0.8793]]}, "structure_after_r2scan": {"lattice_angstrom": [[11.0, 0.0, 0.0], [-5.5, 9.526, 0.0], [0.0, 0.0, 24.47]], "sites_fractional": [["Mo", 0.1492, 0.7425, 0.0627], ["S", 0.8153, 0.4082, 0.9994], ["S", 0.8148, 0.409, 0.1264], ["Mo", 0.3161, 0.0744, 0.0635], ["S", 0.9827, 0.743, 0.9986], ["S", 0.9802, 0.7391, 0.1261], ["Mo", 0.1473, 0.2418, 0.0628], ["S", 0.8148, 0.9076, 0.0005], ["S", 0.8132, 0.9066, 0.1264], ["Mo", 0.3153, 0.5752, 0.0619], ["S", 0.9809, 0.2413, 0.9988], ["S", 0.9822, 0.243, 0.1271], ["Mo", 0.483, 0.9092, 0.0628], ["S", 0.1482, 0.5754, 0.998], ["S", 0.149, 0.5753, 0.1263], ["Mo", 0.4815, 0.4069, 0.0621], ["S", 0.149, 0.074, 0.9999], ["S", 0.1482, 0.075, 0.1272], ["Mo", 0.6478, 0.7388, 0.0623], ["S", 0.3141, 0.407, 0.998], ["S", 0.3158, 0.4093, 0.1259], ["Mo", 0.8157, 0.0762, 0.0634], ["S", 0.4828, 0.7434, 0.9984], ["S", 0.4841, 0.7413, 0.1246], ["Mo", 0.6484, 0.2409, 0.0625], ["S", 0.3168, 0.9093, 0.9989], ["S", 0.3161, 0.9077, 0.1273], ["Mo", 0.8143, 0.575, 0.062], ["S", 0.4813, 0.2396, 0.9984], ["S", 0.4831, 0.2421, 0.1267], ["Mo", 0.9816, 0.9072, 0.0628], ["S", 0.6473, 0.5732, 0.9974], ["S", 0.6475, 0.5726, 0.1262], ["Mo", 0.9822, 0.4083, 0.063], ["S", 0.6496, 0.0745, 0.9984], ["S", 0.6486, 0.0757, 0.1273], ["O", 0.6896, 0.8006, 0.7842], ["La", 0.0812, 0.3778, 0.5456], ["O", 0.5617, 0.261, 0.4851], ["O", 0.9308, 0.226, 0.358], ["Ti", 0.625, 0.9526, 0.3722], ["O", 0.5819, 0.5246, 0.4324], ["Ti", 0.3544, 0.9678, 0.8237], ["Ti", 0.9632, 0.7657, 0.839], ["O", 0.2868, 0.6109, 0.5291], ["N", 0.0021, 0.9604, 0.7991], ["Ti", 0.2355, 0.1798, 0.4504], ["O", 0.3049, 0.1091, 0.7978], ["La", 0.1544, 0.6541, 0.7212], ["O", 0.3951, 0.5789, 0.7678], ["O", 0.916, 0.7111, 0.3595], ["N", 0.6566, 0.1285, 0.3963], ["La", 0.721, 0.9328, 0.493], ["Ti", 0.1508, 0.26, 0.6595], ["Ti", 0.8834, 0.4634, 0.8189], ["Ti", 0.6638, 0.1502, 0.8196], ["O", 0.0342, 0.4711, 0.7873], ["O", 0.0619, 0.4621, 0.4522], ["Ti", 0.9307, 0.6278, 0.5941], ["N", 0.7084, 0.3244, 0.7836], ["Ti", 0.6012, 0.3741, 0.4239], ["O", 0.0836, 0.8017, 0.2464], ["O", 0.5501, 0.9581, 0.3071], ["La", 0.9361, 0.5877, 0.2862], ["Ti", 0.9596, 0.5463, 0.4697], ["N", 0.3844, 0.7163, 0.241], ["La", 0.8688, 0.2501, 0.7075], ["N", 0.9137, 0.4903, 0.5446], ["O", 0.4006, 0.1214, 0.277], ["La", 0.4093, 0.8098, 0.5813], ["N", 0.7789, 0.0729, 0.7944], ["N", 0.1684, 0.1056, 0.6138], ["O", 0.6279, 0.5193, 0.7111], ["O", 0.8826, 0.0892, 0.2518], ["N", 0.1658, 0.8959, 0.8692], ["N", 0.8228, 0.2844, 0.8749], ["La", 0.3261, 0.2652, 0.3169], ["O", 0.8021, 0.7378, 0.8716], ["O", 0.1653, 0.2477, 0.3911], ["N", 0.2565, 0.3167, 0.4996], ["La", 0.5262, 0.8522, 0.7392], ["O", 0.9696, 0.2108, 0.6191], ["La", 0.6345, 0.6212, 0.3374], ["O", 0.9516, 0.5857, 0.6655], ["O", 0.0106, 0.093, 0.7093], ["La", 0.626, 0.2037, 0.3007], ["O", 0.7371, 0.9845, 0.6899], ["Ti", 0.2186, 0.97, 0.6291], ["O", 0.3937, 0.2154, 0.4066], ["Ti", 0.0605, 0.8413, 0.3989], ["N", 0.5088, 0.0268, 0.8673], ["Ti", 0.9596, 0.255, 0.2816], ["La", 0.8716, 0.9483, 0.6258], ["N", 0.2546, 0.0684, 0.5097], ["O", 0.2129, 0.3551, 0.8328], ["O", 0.4609, 0.4815, 0.2616], ["O", 0.8657, 0.186, 0.4827], ["O", 0.9426, 0.0598, 0.91], ["Ti", 0.3058, 0.2393, 0.5635], ["O", 0.774, 0.6334, 0.6098], ["O", 0.3605, 0.737, 0.6699], ["O", 0.8494, 0.8068, 0.701], ["Ti", 0.2503, 0.3964, 0.7571], ["N", 0.0429, 0.7541, 0.4678], ["Ti", 0.8221, 0.6331, 0.706], ["O", 0.4984, 0.6653, 0.8745], ["La", 0.1459, 0.1229, 0.8718], ["O", 0.1566, 0.6096, 0.3085], ["O", 0.2757, 0.3812, 0.6046], ["N", 0.2851, 0.2692, 0.7188], ["N", 0.0461, 0.9942, 0.4358], ["O", 0.0861, 0.8128, 0.5829], ["N", 0.9611, 0.5989, 0.878], ["O", 0.7847, 0.6913, 0.2608], ["O", 0.6049, 0.3895, 0.3418], ["N", 0.8058, 0.4198, 0.4255], ["O", 0.6113, 0.7846, 0.5783], ["N", 0.1357, 0.4006, 0.7007], ["La", 0.4262, 0.0221, 0.4518], ["N", 0.1847, 0.928, 0.7033], ["La", 0.5304, 0.5541, 0.6233], ["La", 0.6015, 0.5794, 0.8139], ["O", 0.9081, 0.9159, 0.5335], ["Ti", 0.9963, 0.0792, 0.3785], ["O", 0.509, 0.8388, 0.4266], ["N", 0.1599, 0.3503, 0.2667], ["O", 0.6955, 0.2626, 0.6601], ["O", 0.5682, 0.0083, 0.526], ["O", 0.4026, 0.0341, 0.6153], ["N", 0.8954, 0.6379, 0.7767], ["Ti", 0.844, 0.2664, 0.4207], ["O", 0.0651, 0.0269, 0.3231], ["Ti", 0.0659, 0.9125, 0.5106], ["La", 0.3271, 0.5396, 0.443], ["La", 0.2753, 0.5937, 0.8573], ["O", 0.3068, 0.7797, 0.7989], ["O", 0.4894, 0.3356, 0.5913], ["Ti", 0.2844, 0.5508, 0.292], ["Ti", 0.1583, 0.0547, 0.7438], ["N", 0.387, 0.5602, 0.3505], ["O", 0.5032, 0.0476, 0.762], ["La", 0.9468, 0.906, 0.2424], ["La", 0.5125, 0.2376, 0.7151], ["La", 0.7271, 0.91, 0.8781], ["O", 0.7859, 0.9386, 0.3827], ["Ti", 0.8552, 0.9649, 0.7567], ["O", 0.8587, 0.343, 0.2644], ["O", 0.242, 0.8998, 0.3783], ["La", 0.2973, 0.8706, 0.2865], ["La", 0.6418, 0.2358, 0.5691], ["H", 0.5071, 0.4941, 0.2268], ["H", 0.3396, 0.6782, 0.2038], ["H", 0.1932, 0.3422, 0.2284], ["H", 0.4898, 0.7654, 0.2354], ["H", 0.9169, 0.5837, 0.9158], ["H", 0.787, 0.2915, 0.9123], ["H", 0.1724, 0.8418, 0.9021], ["H", 0.9004, 0.261, 0.8813]]}, "definitions": "The barrier for holes is the channel's valence edge less the insulator's, and that for electrons is the insulator's conduction edge less the channel's. By our own rule, the glass's valence edge passes over one filled level for every 20 anions, which in oxides usually puts it 0.2 to 0.7 eV under the highest, and with nitrogen can put it further. Its conduction edge passes over up to as many empty levels that are spread over fewer than ten atoms.", "run_times": ["r²SCAN and HSE06 on the channel in our DFT code, 2 runs (3 to 12 atoms): 8 to 30 s each on 16 vCPUs (AMD EPYC, Intel Xeon).", "melt, quench and vibrations of the glass with PET-MAD, 6 runs (101 atoms): 1,423 to 3,233 s each on 4 vCPUs (AMD EPYC).", "r²SCAN relaxation of the glass in our DFT code, 6 runs (101 atoms): 284 to 689 s each on 16 vCPUs (AMD EPYC, Intel Xeon).", "levels of the glass in our DFT code, once with HSE06 and twice with dielectric-dependent PBE0, 6 runs (101 atoms): 313 to 1,144 s each on 16 vCPUs (AMD EPYC, Intel Xeon).", "melt and quench of the film with PET-MAD, 16 runs (122 atoms): 1,397 to 2,246 s each on 4 vCPUs (AMD EPYC).", "relaxation of the sheet on the film with PET-MAD and D3, 16 runs (158 atoms): 361 to 714 s each on 4 vCPUs (AMD EPYC).", "r²SCAN+rVV10 relaxation of the stack in our DFT code, 16 runs (158 atoms): 100 to 171 s each on 16 vCPUs (AMD EPYC, Intel Xeon)."]}